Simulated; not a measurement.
{"title": "H₂O breaking the last Si–O back bond of (*O)Si(OH)₃, with a second H₂O as the proton's relay, on amorphous Si₂N₂O with 1.7 NH₂, 3.4 OH and 3.4 NH per nm² (after 2 H₂O), at site 2", "sort": "cleavage of the last back bond", "process": "chemical etching, by neutral molecules or atoms in a vacuum, with no ions, light or solvent", "equation": "(*O)Si(OH)₃ + H₂O(g) + H₂O(g) → *OH + H₂O(g) + Si(OH)₄(g)", "notation": "A star marks an atom that is bound to the rest of the solid, a dot a dangling bond, and (g) one molecule or atom in the gas.", "surface": "amorphous Si₂N₂O with 1.7 NH₂, 3.4 OH and 3.4 NH per nm². On the reacting Si atom, OH took the place of NH₂. The surface had already been through (*N)(*O)₂Si(OH) + H₂O(g) → (*O)₂Si(OH)₂ + *NH. Then came (*O)₂Si(OH)₂ + H₂O(g) → (*O)Si(OH)₃ + *OH. Each earlier step gave the lowest such product that a search found, whatever its barrier. The values are those of this slab's site 2 alone, and a glass's other sites can differ widely, even with the same formula.", "molecules": ["H₂O, water"], "series": [{"series": "A molecule breaks one of a surface atom's bonds (the etchant: H₂O; the surface: amorphous Si₂N₂O with 1.7 NH₂, 3.4 OH and 3.4 NH per nm²; the site: 2; the bond: to *O (a back bond); the atom's end groups: (OH)₃; the atom's bonds to the solid: 1; the earlier steps: 2 × H₂O)", "what_changes": "the proton's relay", "here": "H₂O"}, {"series": "A molecule breaks one of a surface atom's bonds (the etchant: H₂O; the proton's relay: H₂O; the atom's end groups: (OH)₃; the atom's bonds to the solid: 1; the earlier steps: 2 × H₂O; the kind of bond: one to the solid)", "what_changes": "the surface and its site", "here": "amorphous Si₂N₂O with 1.7 NH₂, 3.4 OH and 3.4 NH per nm²; site 2; (*O)Si(OH)₃; bond to *O (a back bond)"}, {"series": "A molecule breaks one of a surface atom's bonds (the etchant: H₂O; the proton's relay: H₂O; the surface: amorphous Si₂N₂O with 1.7 NH₂, 3.4 OH and 3.4 NH per nm²; the site: 2; the atom's end groups at first: (OH); the kind of bond: one to the solid; the earlier steps' gas: H₂O)", "what_changes": "the number of earlier steps on that atom, and where an atom has unlike bonds the one that breaks", "here": "2, (*O)Si(OH)₃, bond to *O (a back bond)"}], "method": {"slab": "The slab was cut from a glass that learned NEP potentials quenched from the melt, and that r²SCAN+rVV10 relaxed to zero stress. Its lower part is held, and the cut bonds there are capped with H. The learned PET-MAD-S 1.6 annealed both the glass and the slab's top, and r²SCAN+rVV10 then chose among several forms. For this record DFT relaxed all but the 43 held atoms of the slab's 120 (Si₃₅N₃₇H₂₇O₂₁), in a periodic cell of 10.92 by 10.79 Å at 90° (1.18 nm²) that is 30 Å high. The cell's sides and the held atoms' places were set beforehand, with our DFT code, another plane-wave PAW code.", "dft": "Plane-wave PAW DFT in VASP 6.6.1, with a cutoff of 500 eV, the Γ point alone, Gaussian smearing of 0.01 eV and a dipole correction. Each gas is one molecule in a box, at the same cutoff. The PAW datasets are VASP's H_GW, N_GW_new, O_GW_new and Si, whose projectors are applied in real space on slabs. Structures were converged on r²SCAN+rVV10's own forces, to 0.03 eV/Å unless a doubt says otherwise, by our optimiser, in which a learned potential only chooses the next point. Each energy is then a single point from a fresh start, with its total moment held at a whole number. Where a closed shell on a slab had orbitals that polarise easily, or a narrow gap, a start with opposed moments was tried too, and a triplet if that won, if the gap was narrow or, in r²SCAN+rVV10, if one atom had filled and empty levels close together. A molecule with a small gap was tried at other total moments. Other methods began from r²SCAN+rVV10's moments, and on a slab kept an open shell's total. The lowest state is given, and that search can miss a lower one. The values in HSE06-D3(BJ), rev-vdW-DF2 and RPBE are such single points on r²SCAN+rVV10's structures, and not those methods' own minima or saddles. RPBE has no dispersion term, so can put a state that dispersion binds, as it does a large adsorbed molecule, far too high. The values on a finer k-mesh are single points on the same structures. Short launches in RPBE start each run, seed its spins, and print the charges of r²SCAN+rVV10's orbitals, which they then hold still. Their energies and forces, of which VASP can warn, aren't used. HSE06's exact exchange is on VASP's coarser grid (PRECFOCK = Fast), which by an estimate puts about 1% of such cases off by 0.02 to 0.05 eV, or over 10% of a small value.", "search": "Paths were searched with the potential PET-MAD (PET-MAD-S 1.6, learned from r²SCAN without spin), with D3(BJ) added. From 1 choice of reacting atoms it relaxed 179 poses with the bonds half made, tried to climb from 26 of them to saddles, and drove the bonds from 16 other starts, and found 22 paths, repeats included. 4 of the lowest paths were then tried in DFT. The record gives one that runs downhill from the gas if there is one, and otherwise the lowest, preferring those without side reactions. Each saddle has a negative curvature in DFT, and was followed down on both sides. A lower path, or another reaction altogether, may exist. Any barrier between the gas and the path's start wasn't searched for in DFT. Beside those counts, a second search from 40 new starts, with another learned potential, offered DFT two further paths. The lowest product was also sought by a second search, from new starts. Adsorbed forms were then sought again, by 236 relaxations on PET-MAD, this time also keeping those in which a proton passes to a base. DFT relaxed 1 of the new forms, which gave the adsorbed complex.", "zero_point_terms": "They are harmonic, from the vibrations of 15 atoms at and around the reacting bonds, with all the others held. DFT's are from central differences of 0.03 Å, which soften the turning of an X–H, so that a free H₂'s or HF's reads up to about 200i cm⁻¹. "}, "known_errors": ["Where 17 saddles from the same search were set against experiments, mostly for small molecules on silicon and metals, r²SCAN+rVV10's energy from the gas was off by 0.38 eV on average (70% of their mean size), and too low in 16. Against seven measured activation energies of eliminations from silanes, halodisilanes and germanes in the gas, r²SCAN+rVV10 with zero-point terms was off by 0.18 eV on average (8%), and missed our mark on the changes between like reactions (0.28 eV off, or about 100% of their mean size). On those molecules ωB97M-V (7%) and CCSD(T) (5%) met our marks. The highest step of one atom's removal didn't predict the measured activation energies of eight whole etches of Si and SiO₂, and missed our mark. Three of those, all by halogens or their atoms, had a stage for which no path to a stable product was found, and the other five were off by 0.8 eV on average (about 80%). These checks, and any counts of repeated searches, are from calculations in our DFT code, another code. The quickest 26 of 28 steps that were searched afresh in both codes had the same sort of outcome, though in one a search found only a part of the path. Their r²SCAN+rVV10 barriers and other energies differed by a mean 0.018 eV (under 2%), and by at most 0.05 eV but for two reaction energies (0.13 and 0.28 eV), whose searches probably found different products. The other 2 weren't compared.", "In a random 44 steps with a whole barrier, a harder search from another seed moved that by a mean 0.04 eV (3%), and lowered no highest saddle by over 0.05 eV, but in two it found only a barrier 0.3 or 0.5 eV (5 or 48%) higher. Of eight with a partial or stray path, it lowered one by 1.05 eV (75% of those barriers' mean). Of 11 with no barrier, it gave a saddle in one. ", "Energies are electronic ones, extrapolated to no smearing, with no zero-point, thermal or entropy terms and no spin–orbit coupling. They hold for this slab and coverage, and the slab's size wasn't varied for this case.", "A lower adsorbed form may still lie nearby. ", "A surface that earlier steps prepared may not be in its lowest form. "], "doubts": ["This is one patch of 1.2 nm² of one glass, whose sites differ from each other and from other patches'. Its top has tetrahedra that share an edge, which may be unusually reactive.", "Some of these results are doubtful; see the notes after them."], "reacting_bonds": {"mechanism_searched": "The reacting Si atom gains OH, and the O atom from which it parts gains H. The proton goes by way of a second H₂O, which takes it and gives up one of its own.", "site_and_mechanism": "by a relay", "bonds_to_form": ["Si84–O121", "O124–H122", "O78–H125"], "bonds_to_break": ["O121–H122", "O124–H125", "Si84–O78"]}, "outcome": "One saddle was found on the path. The step's largest rise is from the adsorbed complex to the products apart.", "values": [{"quantity": "barrier", "definition": "The energy of the saddle less that of the adsorbed complex. The path itself starts 0.80 eV above the latter, and no barrier between those two was calculated.", "eV": {"r²SCAN+rVV10": 0.96, "HSE06-D3(BJ)": 1.07, "rev-vdW-DF2": 0.96, "RPBE": 1.31, "r²SCAN+rVV10 on a finer k-mesh": 0.96}, "agreement": "The slab's 3 methods with dispersion span 0.11 eV, or 11% of r²SCAN+rVV10's value.", "zero_point_term_to_add_eV": {"r²SCAN+rVV10": -0.02}}, {"quantity": "saddle's energy from the gas", "definition": "The energy of the saddle less that of the reactants apart. It's negative where the saddle lies below the gas's level.", "eV": {"r²SCAN+rVV10": -0.27, "HSE06-D3(BJ)": -0.07, "rev-vdW-DF2": -0.18, "RPBE": 0.87, "r²SCAN+rVV10 on a finer k-mesh": -0.28}, "agreement": "The slab's 3 methods with dispersion agree on the sign, and span 0.20 eV, or 74% of r²SCAN+rVV10's value. RPBE, without dispersion, has the opposite sign to r²SCAN+rVV10.", "zero_point_term_to_add_eV": {"r²SCAN+rVV10": 0.19}}, {"quantity": "reverse barrier", "definition": "The energy of the saddle less that of the path's end.", "eV": {"r²SCAN+rVV10": 0.57, "HSE06-D3(BJ)": 0.66, "rev-vdW-DF2": 0.57, "RPBE": 1.16, "r²SCAN+rVV10 on a finer k-mesh": 0.57}, "agreement": "The slab's 3 methods with dispersion span 0.09 eV, or 16% of r²SCAN+rVV10's value.", "zero_point_term_to_add_eV": {"r²SCAN+rVV10": 0.0}}, {"quantity": "largest rise", "definition": "Each method's own largest rise from one state to a later one, between the reactants and the products, among the states that it calculated. In r²SCAN+rVV10 it's from the adsorbed complex to the products apart.", "eV": {"r²SCAN+rVV10": 2.11, "HSE06-D3(BJ)": 2.06, "rev-vdW-DF2": 1.97, "RPBE": 1.31, "r²SCAN+rVV10 on a finer k-mesh": 2.11}, "agreement": "The slab's 3 methods with dispersion span 0.14 eV, or 7% of r²SCAN+rVV10's value.", "zero_point_term_to_add_eV": {"r²SCAN+rVV10": -0.2}}, {"quantity": "adsorption energy", "definition": "The energy of the adsorbed complex less that of the reactants apart. It's negative where the gas binds, before it reacts. Only places near the reacting sites were searched.", "eV": {"r²SCAN+rVV10": -1.24, "HSE06-D3(BJ)": -1.14, "rev-vdW-DF2": -1.15, "RPBE": -0.44, "r²SCAN+rVV10 on a finer k-mesh": -1.24}, "agreement": "The slab's 3 methods with dispersion agree on the sign, and span 0.10 eV, or 8% of r²SCAN+rVV10's value. RPBE, without dispersion, has the same sign as r²SCAN+rVV10.", "zero_point_term_to_add_eV": {"r²SCAN+rVV10": 0.21}}, {"quantity": "reaction energy", "definition": "The energy of the products apart less that of the reactants apart. It's negative where the step releases energy. The surface after was relaxed from this path's end, and may not be in its lowest form.", "eV": {"r²SCAN+rVV10": 0.87, "HSE06-D3(BJ)": 0.92, "rev-vdW-DF2": 0.83, "RPBE": 0.26, "r²SCAN+rVV10 on a finer k-mesh": 0.87}, "agreement": "The slab's 3 methods with dispersion agree on the sign, and span 0.09 eV, or 10% of r²SCAN+rVV10's value. RPBE, without dispersion, has the same sign as r²SCAN+rVV10.", "zero_point_term_to_add_eV": {"r²SCAN+rVV10": 0.01}}, {"quantity": "reaction energy before anything leaves", "definition": "The energy of the path's end less that of the reactants apart.", "eV": {"r²SCAN+rVV10": -0.84, "HSE06-D3(BJ)": -0.73, "rev-vdW-DF2": -0.75, "RPBE": -0.29, "r²SCAN+rVV10 on a finer k-mesh": -0.84}, "agreement": "The slab's 3 methods with dispersion agree on the sign, and span 0.11 eV, or 13% of r²SCAN+rVV10's value. RPBE, without dispersion, has the same sign as r²SCAN+rVV10.", "zero_point_term_to_add_eV": {"r²SCAN+rVV10": 0.19}}, {"quantity": "desorption energy of what leaves", "definition": "The energy of the products apart less that of the path's end. It includes the surface's relaxation afterwards, and no barrier to it was searched for.", "eV": {"r²SCAN+rVV10": 1.72, "HSE06-D3(BJ)": 1.66, "rev-vdW-DF2": 1.58, "RPBE": 0.55, "r²SCAN+rVV10 on a finer k-mesh": 1.71}, "agreement": "The slab's 3 methods with dispersion agree on the sign, and span 0.14 eV, or 8% of r²SCAN+rVV10's value. RPBE, without dispersion, has the same sign as r²SCAN+rVV10.", "zero_point_term_to_add_eV": {"r²SCAN+rVV10": -0.18}}], "rate_constants": {"about": "log₁₀ of rates in s⁻¹ over one saddle at one site, by harmonic transition-state theory. Each takes its method's energies, and r²SCAN+rVV10's quantum vibrations of the atoms that the zero-point terms cover, with those under 50 cm⁻¹ raised to that. The spread is that of the methods with dispersion. It isn't the whole error, since tunnelling, other paths, anharmonic motion and the other atoms' entropy are left out. None is given where a barrier is too low for the theory, or from a molecule that the method binds by under 3kT. They haven't been checked against measurements, and aren't rates of growth or etching.", "tables": [{"of": "From the adsorbed complex over the saddle. The molecule can desorb instead, so this doesn't rank gases by how readily they react. The products lie above this saddle, so the whole step can be far slower.", "rates": [{"celsius": 25, "log10_per_second": {"r²SCAN+rVV10": -4.8, "HSE06-D3(BJ)": -6.5, "rev-vdW-DF2": -4.7, "RPBE": -10.7}, "spread_in_decades": 1.8}, {"celsius": 250, "log10_per_second": {"r²SCAN+rVV10": 1.7, "HSE06-D3(BJ)": 0.7, "rev-vdW-DF2": 1.7, "RPBE": -1.7}, "spread_in_decades": 1.0}, {"celsius": 600, "log10_per_second": {"r²SCAN+rVV10": 5.1, "HSE06-D3(BJ)": 4.5, "rev-vdW-DF2": 5.1, "RPBE": 3.1}, "spread_in_decades": 0.6}]}, {"of": "Backwards from the path's end over the saddle. The molecule can desorb instead, so this doesn't rank gases by how readily they react.", "rates": [{"celsius": 25, "log10_per_second": {"r²SCAN+rVV10": 1.6, "HSE06-D3(BJ)": -0.1, "rev-vdW-DF2": 1.6, "RPBE": -8.5}, "spread_in_decades": 1.7}, {"celsius": 250, "log10_per_second": {"r²SCAN+rVV10": 5.4, "HSE06-D3(BJ)": 4.4, "rev-vdW-DF2": 5.3, "RPBE": -0.4}, "spread_in_decades": 1.0}, {"celsius": 600, "log10_per_second": {"r²SCAN+rVV10": 7.3, "HSE06-D3(BJ)": 6.7, "rev-vdW-DF2": 7.3, "RPBE": 3.9}, "spread_in_decades": 0.6}]}]}, "notes": ["A separate search over sites and conformers found no product of this equation alone that lies more than 0.05 eV below this path's."], "states": {"about": "All of these are r²SCAN+rVV10's, unless a key names another method. An atom's number is its place in the cell, and a bonded neighbour is any atom within about 1.3 times the sum of the covalent radii, which at a saddle can be a mere contact. Energies count from the surface before the step, with any arriving gas far away. An imaginary wavenumber is from DFT's curvature along a direction that the optimiser's model gave, so its size is roughly a lower limit. Stiff vibrations are the harmonic ones above 1300 cm⁻¹, of the atoms around the reacting bonds alone. A slab's gap and edges are those of the whole thin slab at its k-points, surface states and underside included, so they aren't the material's own. Where a molecule has no bound empty level, its LUMO is a state of its box. The dipole is the whole cell's, and is positive where its positive end is on top. Bader's charges are from VASP's smooth valence density, in basins that critic2 found, and in tests lay up to 0.23 e from those of our DFT code (about 6% of Si's, and 10% of H's). ", "in_order": [{"state": "the surface before the step", "is": "a minimum", "lengths_Å": {"Si84–O78": 1.62}, "stiff_vibrations_per_cm": [3582, 3771, 3852], "bonded_neighbours_Å": {"O78": "Si76 1.62, Si84 1.62", "Si84": "O118 1.62, O78 1.62, O115 1.63, O113 1.63"}, "bader_charges_e": {"O78": -1.64, "Si84": 3.23}, "gap_eV": {"r²SCAN+rVV10": 4.48, "HSE06-D3(BJ)": 5.28}, "band_edges_from_the_vacuum_eV": {"r²SCAN+rVV10": {"highest_filled": -5.84, "lowest_empty": -1.36}, "HSE06-D3(BJ)": {"highest_filled": -6.52, "lowest_empty": -1.23}}, "dipole_e_Å": -0.25, "angles_deg": {"Si84–O78–Si76": 146}}, {"state": "the first arriving gas", "is": "a molecule of H₂O", "lengths_Å": {"O121–H122": 0.96}, "stiff_vibrations_per_cm": [1629, 3778, 3882], "bonded_neighbours_Å": {"O121": "H122 0.96, H123 0.96", "H122": "O121 0.96"}, "bader_charges_e": {"O121": -1.25, "H122": 0.62}, "homo_lumo_gap_eV": {"r²SCAN+rVV10": 7.19, "HSE06-D3(BJ)": 7.95}}, {"state": "the second arriving gas", "is": "a molecule of H₂O", "lengths_Å": {"O124–H125": 0.96}, "stiff_vibrations_per_cm": [1629, 3778, 3882], "bonded_neighbours_Å": {"O124": "H125 0.96, H126 0.96", "H125": "O124 0.96"}, "bader_charges_e": {"O124": -1.25, "H125": 0.62}, "homo_lumo_gap_eV": {"r²SCAN+rVV10": 7.19, "HSE06-D3(BJ)": 7.95}}, {"state": "the adsorbed complex", "is": "a minimum off the path, the lowest that was found with the gas whole, which may lie at another site", "energy_eV": -1.24, "lengths_Å": {"O124–H122": 1.9, "O121–H122": 0.98, "O124–H125": 0.98, "O121–H114": 1.73, "H125–N79": 1.94}, "bonded_neighbours_Å": {"N79": "H98 1.02, Si62 1.70, Si75 1.71", "H114": "O113 0.99", "O121": "H123 0.97, H122 0.98", "H122": "O121 0.98", "O124": "H126 0.96, H125 0.98", "H125": "O124 0.98"}, "bader_charges_e": {"N79": -2.02, "H114": 0.69, "O121": -1.32, "H122": 0.66, "O124": -1.3, "H125": 0.68, "sum over the atoms from the gas": -0.02}, "gap_eV": {"r²SCAN+rVV10": 4.5, "HSE06-D3(BJ)": 5.29}, "dipole_e_Å": -0.7}, {"state": "the path's start", "is": "a minimum", "energy_eV": -0.44, "lengths_Å": {"Si84–O121": 1.79, "O124–H122": 1.39, "O78–H125": 2.45, "O121–H122": 1.07, "O124–H125": 0.97, "Si84–O78": 1.74}}, {"state": "the saddle", "is": "a saddle", "energy_eV": -0.27, "lengths_Å": {"Si84–O121": 1.69, "O124–H122": 1.02, "O78–H125": 1.37, "O121–H122": 1.57, "O124–H125": 1.11, "Si84–O78": 1.94}, "angles_deg": {"H122–O121–Si84": 123, "O78–Si84–O121": 85, "O121–H122–O124": 145, "H125–O124–H122": 92, "O124–H125–O78": 158, "Si84–O78–H125": 111}, "imaginary_wavenumber_per_cm": 284, "bonded_neighbours_Å": {"O78": "Si76 1.63, Si84 1.94", "Si84": "O118 1.66, O115 1.67, O121 1.69, O113 1.70, O78 1.94", "O121": "H123 0.96, Si84 1.69", "H122": "O124 1.02", "O124": "H126 1.00, H122 1.02, H125 1.11", "H125": "O124 1.11"}, "bader_charges_e": {"O78": -1.56, "Si84": 3.23, "O121": -1.44, "H122": 0.7, "O124": -1.33, "H125": 0.67}, "gap_eV": {"r²SCAN+rVV10": 4.4, "HSE06-D3(BJ)": 5.21}, "dipole_e_Å": -0.24}, {"state": "the path's end", "is": "a minimum", "energy_eV": -0.84, "lengths_Å": {"Si84–O121": 1.64, "O124–H122": 0.97, "O78–H125": 1.01, "O121–H122": 1.98, "O124–H125": 1.59, "Si84–O78": 3.38}, "stiff_vibrations_per_cm": [1617, 2915, 3260, 3540, 3656, 3788, 3816, 3844], "bonded_neighbours_Å": {"O78": "H125 1.01, Si76 1.63", "Si84": "O113 1.62, O118 1.63, O121 1.64, O115 1.64", "O121": "H123 0.96, Si84 1.64", "H122": "O124 0.97", "O124": "H122 0.97, H126 0.98", "H125": "O78 1.01"}, "bader_charges_e": {"O78": -1.51, "Si84": 3.22, "O121": -1.45, "H122": 0.66, "O124": -1.32, "H125": 0.69}, "gap_eV": {"r²SCAN+rVV10": 4.4, "HSE06-D3(BJ)": 5.16}, "dipole_e_Å": -0.1}, {"state": "the surface after the step", "is": "a minimum", "lengths_Å": {"O78–H125": 0.96}, "stiff_vibrations_per_cm": [3767], "bonded_neighbours_Å": {"O78": "H125 0.96, Si76 1.63", "H125": "O78 0.96"}, "bader_charges_e": {"O78": -1.51, "H125": 0.7}, "gap_eV": {"r²SCAN+rVV10": 4.43, "HSE06-D3(BJ)": 5.25}, "band_edges_from_the_vacuum_eV": {"r²SCAN+rVV10": {"highest_filled": -5.94, "lowest_empty": -1.51}, "HSE06-D3(BJ)": {"highest_filled": -6.61, "lowest_empty": -1.37}}, "dipole_e_Å": -0.33}, {"state": "the first leaving gas", "is": "a molecule of H₂O", "lengths_Å": {"O124–H122": 0.96}, "stiff_vibrations_per_cm": [1636, 3784, 3887], "bonded_neighbours_Å": {"H122": "O124 0.96", "O124": "H122 0.96, H126 0.96"}, "bader_charges_e": {"H122": 0.62, "O124": -1.24}, "homo_lumo_gap_eV": {"r²SCAN+rVV10": 7.2, "HSE06-D3(BJ)": 7.96}}, {"state": "the second leaving gas", "is": "a molecule of SiH₄O₄", "lengths_Å": {"Si84–O121": 1.63}, "stiff_vibrations_per_cm": [3850, 3853, 3856, 3858], "bonded_neighbours_Å": {"Si84": "O118 1.63, O113 1.63, O115 1.63, O121 1.63", "O121": "H123 0.96, Si84 1.63"}, "bader_charges_e": {"Si84": 3.23, "O121": -1.45}, "homo_lumo_gap_eV": {"r²SCAN+rVV10": 7.22, "HSE06-D3(BJ)": 7.94}}]}, "structures": {"about": "Positions in Å of the reacting groups and the atoms that hold them, with the vacuum along +z. The minima and saddles are r²SCAN+rVV10's. The slab is periodic in its plane, so two bonded atoms may be printed a cell apart.", "the path's start": "Si76 8.30 5.66 15.36; O78 7.76 4.40 16.18; Si84 8.22 3.46 17.57; O113 8.34 2.66 19.08; H114 8.40 1.71 19.01; O115 9.75 4.13 17.62; H117 10.24 3.75 18.36; O118 8.03 2.01 16.74; H120 7.75 2.11 15.82; O121 6.92 4.38 18.38; H122 6.17 4.91 17.83; H123 6.68 4.00 19.23; O124 5.25 5.59 17.04; H125 5.62 5.59 16.14; H126 4.39 5.09 16.97", "the saddle": "Si76 8.24 5.70 15.39; O78 7.56 4.52 16.28; Si84 8.27 3.37 17.68; O113 8.77 2.42 19.00; H114 9.23 1.61 18.79; O115 9.71 4.21 17.50; H117 10.32 3.87 18.16; O118 8.04 2.08 16.66; H120 7.72 2.27 15.77; O121 7.03 4.02 18.62; H122 5.81 4.81 18.02; H123 7.04 3.56 19.47; O124 5.43 5.24 17.19; H125 6.28 4.91 16.58; H126 4.54 4.83 16.97", "the path's end": "Si76 8.09 5.53 15.28; O78 7.32 4.21 15.85; Si84 8.53 2.58 18.56; O113 9.23 1.38 19.39; H114 9.90 0.87 18.92; O115 9.49 3.91 18.43; H117 10.39 3.76 18.12; O118 8.09 2.01 17.09; H120 7.83 2.71 16.45; O121 7.19 3.09 19.33; H122 5.79 4.10 18.34; H123 7.31 3.42 20.23; O124 5.51 4.69 17.63; H125 6.56 4.41 16.47; H126 4.57 4.51 17.45"}, "notes_on_the_results": {"doubts": ["The path's start lies 0.80 eV above the adsorbed complex. No path up to it was converged, so a higher saddle may lie there."]}, "run_times": ["relaxations with the learned potential PET-MAD and D3(BJ), 2 runs (114 to 120 atoms): 132 to 730 s each on 8 vCPUs (AMD EPYC).", "r²SCAN+rVV10 relaxation in VASP, with the learned potential PET-MAD choosing the steps, 25 runs (114 to 126 atoms): 219 to 1,172 s each on 32 vCPUs (AMD EPYC, Intel Xeon).", "r²SCAN+rVV10 single point in VASP, after a rough start in RPBE, 33 runs (114 to 126 atoms): 152 to 926 s each on 32 vCPUs (AMD EPYC, Intel Xeon).", "search for the lowest product with the learned potential PET-MAD and D3(BJ), 4 runs (117 to 126 atoms): 554 to 1,174 s each on 16 vCPUs (AMD EPYC).", "r²SCAN+rVV10 relaxation of a molecule in VASP, with the learned potential PET-MAD choosing the steps, 4 runs (3 to 9 atoms): 79 to 365 s each on 8 vCPUs (AMD EPYC).", "r²SCAN+rVV10 single point of a molecule in VASP, after a rough start in RPBE, 7 runs (3 to 9 atoms): 38 to 159 s each on 8 vCPUs (AMD EPYC, Intel Xeon).", "search for the step's paths with the learned potential PET-MAD and D3(BJ) (126 atoms): 9,224 s on 16 vCPUs (AMD EPYC).", "starts for a second search with the learned potential PET-MAD and D3(BJ) (126 atoms): 540 s on 8 vCPUs (AMD EPYC).", "searches for saddles and their ends with a learned potential, and not DFT (126 atoms): 98 s on one shared H100.", "single points on a second search's paths with the learned potential PET-MAD and D3(BJ) (126 atoms): 470 s on 4 vCPUs (AMD EPYC).", "r²SCAN+rVV10 search for saddles and their ends in VASP, with the learned potential PET-MAD choosing the steps (126 atoms): 4,114 s on 32 vCPUs (Intel Xeon).", "first guesses at the step's saddles with the learned potential PET-MAD and D3(BJ) (123 atoms): 451 s on 16 vCPUs (AMD EPYC).", "relaxations with a learned potential, and not DFT (114 atoms): 11 s on one shared H100.", "checks of the proposed structures with the learned potential PET-MAD and D3(BJ) (123 atoms): 97 s on 8 vCPUs (Intel Xeon).", "rev-vdW-DF2 single point of a molecule in VASP, after a rough start in RPBE, 3 runs (3 to 9 atoms): 34 to 51 s each on 8 vCPUs (AMD EPYC, Intel Xeon).", "RPBE single point of a molecule in VASP, after a rough start in RPBE, 3 runs (3 to 9 atoms): 19 to 37 s each on 8 vCPUs (AMD EPYC, Intel Xeon).", "HSE06-D3(BJ) single point of a molecule in VASP, after a rough start in RPBE, 3 runs (3 to 9 atoms): 24 to 59 s each on 8 vCPUs (AMD EPYC, Intel Xeon).", "rev-vdW-DF2 single point in VASP, after a rough start in RPBE, 6 runs (114 to 126 atoms): 149 to 223 s each on 16 vCPUs (AMD EPYC, Intel Xeon).", "RPBE single point in VASP, after a rough start in RPBE, 6 runs (114 to 126 atoms): 141 to 200 s each on 16 vCPUs (AMD EPYC, Intel Xeon).", "HSE06-D3(BJ) single point in VASP, after a rough start in RPBE, 6 runs (114 to 126 atoms): 276 to 784 s each on 32 vCPUs (AMD EPYC, Intel Xeon).", "r²SCAN+rVV10 force constants by finite differences in VASP, 6 runs (114 to 126 atoms): 1,230 to 7,777 s each on 32 vCPUs (AMD EPYC, Intel Xeon).", "r²SCAN+rVV10 force constants by finite differences in VASP, 3 runs (3 to 9 atoms): 357 to 2,037 s each on 8 vCPUs (AMD EPYC, Intel Xeon).", "search for adsorbed complexes with the learned potential PET-MAD and D3(BJ), 2 runs (126 atoms): 1,248 to 1,269 s each on 16 vCPUs (AMD EPYC)."]}